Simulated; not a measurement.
{"formula": "KAl(BH4)4", "space_group": "Fddd", "property": "electronic permittivity and Born charges", "method": {"name": "HSE06 perturbation theory, with the ions held, on the structure from r²SCAN", "program": "dft", "known_error": "In our tests of HSE06 on 19 crystals without moments, the electronic permittivity was typically 2% from the measured one, and at worst 35% too low."}, "notes": ["The indices and the reflectance, at normal incidence, hold well below the gap and above the vibrations, and the polarisability is by Clausius and Mossotti's relation. A single permittivity is a mean over directions, and the single index and the reflectance follow from the mean electronic permittivity. The principal indices are listed lowest first, and the birefringence is their spread.", "Tensors have x along a and y in the plane of a and b, and a Born tensor is that of the atom at its site's listed position, with a row for each direction of the field. An element's sites are numbered in the structure's order.", "The structure's stability wasn't tested in HSE06.", "The remaining notes are on the crystal's structure and ground state.", "The gap in r²SCAN is typically 20 to 30% too narrow, by our tests."], "structure": {"origin_choice": 2, "cell": {"a": 9.733, "b": 12.135, "c": 14.653}, "sites": [["K", "8a", 0.125, 0.125, 0.125], ["Al", "8b", 0.125, 0.125, 0.625], ["B", "32h", 0.0233, 0.3074, 0.9774], ["H", "32h", 0.0149, 0.0469, 0.8049], ["H", "32h", 0.013, 0.3437, 0.7914], ["H", "32h", 0.0535, 0.0003, 0.6787], ["H", "32h", 0.1116, 0.279, 0.2909]], "relaxed_in": "r²SCAN", "starting_structure": "a calculated one from the Materials Project"}, "values": {"electronic_permittivity": 2.33, "refractive_index": 1.52, "principal_refractive_indices": [1.482, 1.541, 1.551], "birefringence": 0.069, "reflectance_below_the_gap": 0.043, "electronic_polarisability_Å3_per_formula_unit": 15.8, "electronic_permittivity_tensor": [[2.41, 0, 0], [0, 2.2, 0], [0, 0, 2.37]], "born_charges_e": [{"site": "K", "mean": 1.25, "tensor": [[1.32, 0, 0], [0, 1.22, 0], [0, 0, 1.21]]}, {"site": "Al", "mean": 2.2, "tensor": [[2.5, 0, 0], [0, 1.46, 0], [0, 0, 2.64]]}, {"site": "B", "mean": 0.17, "tensor": [[0.24, -0.03, 0.06], [-0.06, 0.07, -0.06], [0.04, 0.04, 0.19]]}, {"site": "H1", "mean": -0.24, "tensor": [[-0.17, -0.02, 0], [-0.02, -0.13, 0.12], [-0.02, 0.07, -0.43]]}, {"site": "H2", "mean": -0.25, "tensor": [[-0.19, -0.15, 0.14], [-0.09, -0.33, 0.14], [0.12, 0.18, -0.23]]}, {"site": "H3", "mean": -0.27, "tensor": [[-0.34, 0.07, 0.27], [-0.03, -0.15, 0.04], [0.27, -0.06, -0.33]]}, {"site": "H4", "mean": -0.26, "tensor": [[-0.49, -0.1, 0.05], [-0.12, -0.14, -0.02], [0.02, -0.02, -0.16]]}]}, "ground_state": {"method": "r²SCAN", "program": "dft", "energy_above_hull_meV_per_atom": 0, "magnetic_order": "none"}, "run_times": {"this_property": ["HSE06 single point (44 atoms, 9 k-points): 12 s on 16 vCPUs (AMD EPYC).", "HSE06 DFPT permittivity and Born charges with their ground state (44 atoms, 9 k-points, further k-points of its own for the field's response): 44 s on 16 vCPUs (AMD EPYC).", "Together these used 15 vCPU-minutes."]}}